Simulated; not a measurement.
{"formula": "V6W3Mo", "space_group": "P2_1/m", "property": "relaxed structure and formation energy", "method": {"name": "r²SCAN", "program": "dft", "known_error": "On magnetic metals in our tests, it missed measured formation enthalpies by 0.08 eV per atom and volumes by 2% on average. Its competing phases and elements may have used any of our builds. Put on one zero, their energies agreed within 0.13 meV per atom in nine of ten, but about one magnetic run in fifty ended in another state."}, "notes": ["A learned potential took the relaxation's first steps, and DFT finished it. No distortion of lower symmetry was looked for, except any that an order of spins or orbitals brings, so the crystal may be unstable against one.", "The values with spin–orbit coupling rest on a further run, with no atom moved and the spins started along c. All the others leave it out.", "The hull is built from a list of measured and predicted phases of these elements, in the same method. Most of those were relaxed by a learned potential and then loosely by DFT, which in a few left the potential's cell as it was.", "In our tests the cohesive energies of 22 transition metals missed by 0.4 eV per atom on average, and a compound carries its elements' errors in proportion.", "The states at the Fermi level are averaged over about 0.1 eV.", "A label such as V1 counts that element's sites, in the structure's order.", "The formation energy is relative to bcc V, bcc W and bcc Mo.", "Our list of phases has no other structure of this formula, so none was compared.", "r²SCAN can give a metal moments that are too large, or that the real one lacks, and can choose the wrong order."], "values": {"formation_energy_eV_per_atom": -0.077, "energy_above_hull_meV_per_atom": 6, "cohesive_energy_eV_per_atom": 5.83, "band_gap_eV": 0.0, "states_at_fermi_level_per_eV_per_atom": 0.87, "unenhanced_sommerfeld_coefficient_mJ_per_K2_per_mol_of_atoms": 2.05, "density_g_per_cm3": 11.12, "volume_Å3_per_atom": 14.23, "magnetic_order": "ferromagnetic", "kind_of_order_is_decided_in_this_method": true, "net_moment_μB_per_formula_unit": 1.4, "formation_energy_with_spin_orbit_eV_per_atom": -0.069, "band_gap_with_spin_orbit_eV": 0.0, "states_at_fermi_level_with_spin_orbit_per_eV_per_atom": 0.9, "dimensions_of_bonding": 3, "is_polar": false, "nearest_neighbours_Å": {"V–Mo": 2.61, "V–W": 2.61, "V–V": 2.63}, "neighbours": {"V1": "4 W (1 at 2.61, 2 at 2.63 and 1 at 2.65 Å), 1 Mo at 2.62 Å and 9 V (3 at 2.63 to 2.64 and 6 at 3.04 to 3.06 Å)", "V2": "8 V at 2.63 to 2.66 Å, 4 W (2 at 3.02 and 2 at 3.03 Å) and 2 Mo at 3.04 Å", "V3 and V6": "3 Mo at 2.64 to 2.67 Å, 4 W at 2.64 to 2.67 Å and 7 V (1 at 2.65 to 2.66 and 6 at 3.04 to 3.07 Å)", "V4": "7 W at 2.63 to 2.68 Å and 7 V (1 at 2.64 and 6 at 3.05 to 3.07 Å)", "V5": "1 Mo at 2.61 Å, 5 W (2 at 2.63, 1 at 2.64 and 2 at 2.66 Å) and 8 V (2 at 2.64 and 6 at 3.04 to 3.07 Å)", "W1": "8 V at 2.63 to 2.66 Å, 5 W (2 at 3.06 and 3 at 3.07 Å) and 1 Mo at 3.06 Å", "W2": "9 V (8 at 2.63 to 2.67 and 1 at 3.03 Å), 4 W (2 at 3.05 and 2 at 3.06 Å) and 1 Mo at 3.08 Å", "W3": "11 V (8 at 2.61 to 2.68 and 3 at 3.02 to 3.03 Å) and 3 W at 3.07 Å", "Mo": "10 V (8 at 2.61 to 2.67 and 2 at 3.04 Å), 2 W at 3.06 and 3.08 Å and 2 Mo at 3.10 Å"}, "lowest_mixture_of_other_formulas": [{"formula": "V4W5", "space_group": "C2/m", "share_of_atoms": 0.54, "formation_energy_eV_per_atom": -0.09, "structure_is_from": "OQMD"}, {"formula": "V14Mo", "space_group": "P-1", "share_of_atoms": 0.252, "formation_energy_eV_per_atom": -0.04, "structure_is_from": "our own calculations"}, {"formula": "V3Mo2", "space_group": "R-3m", "share_of_atoms": 0.208, "formation_energy_eV_per_atom": -0.121, "structure_is_by_analogy": true}], "energy_above_that_mixture_meV_per_atom": 6}, "structure": {"cell": {"a": 7.486, "b": 4.31, "c": 9.172, "beta": 105.86}, "sites": [["V", "2e", 0.0493, 0.25, 0.3994], ["V", "2e", 0.15, 0.25, 0.6981], ["V", "2e", 0.2484, 0.25, 0.9999], ["V", "2e", 0.4496, 0.25, 0.5996], ["V", "2e", 0.6514, 0.25, 0.2001], ["V", "2e", 0.8511, 0.25, 0.8007], ["W", "2e", 0.3507, 0.25, 0.3012], ["W", "2e", 0.5463, 0.25, 0.8982], ["W", "2e", 0.7542, 0.25, 0.499], ["Mo", "2e", 0.9484, 0.25, 0.1029]], "relaxed_in": "r²SCAN", "before_relaxation": {"source": "a calculated one from the Alexandria database", "space_group": "P2_1/m", "cell": {"a": 7.527, "b": 4.325, "c": 9.205, "beta": 105.51}, "sites": [["V", "2e", 0.0489, 0.25, 0.3998], ["V", "2e", 0.1496, 0.25, 0.6982], ["V", "2e", 0.2476, 0.25, 0.999], ["V", "2e", 0.4494, 0.25, 0.6003], ["V", "2e", 0.6524, 0.25, 0.2005], ["V", "2e", 0.8519, 0.25, 0.8002], ["W", "2e", 0.3506, 0.25, 0.3008], ["W", "2e", 0.5471, 0.25, 0.8984], ["W", "2e", 0.754, 0.25, 0.4991], ["Mo", "2e", 0.9486, 0.25, 0.1029]]}}, "notes_on_the_results": {"notes": ["The relaxed crystal is itself among the listed phases, one from Alexandria."]}, "run_times": {"relaxation_and_ground_state": ["The learned potential PET-OMat, first guess at the structure, which DFT may not use (20 atoms): 9 s on 4 vCPUs (AMD EPYC).", "r²SCAN single point (20 atoms, 36 k-points, spin-polarised): 23 s on 4 vCPUs (AMD EPYC).", "r²SCAN single point, 25 runs: from 9 s (20 atoms, 120 k-points, light settings) to 4.7 min (80 atoms, 84 k-points, spin-polarised) on 16 vCPUs, summing to 19 min.", "r²SCAN relaxation, 3 runs (spin-polarised): from 43 s (20 atoms, 140 k-points, 5 steps) to 6.1 min (80 atoms, 84 k-points, 5 steps) on 16 vCPUs, summing to 11 min.", "r²SCAN single point with band energies (20 atoms, 336 k-points, bands at 251 k-points, spin-polarised): 90 s on 16 vCPUs (AMD EPYC).", "r²SCAN single point with density of states (20 atoms, 72 k-points, 576-point k-mesh for the density of states, spin-polarised): 36 s on 16 vCPUs (AMD EPYC).", "r²SCAN+SOC single point with density of states (20 atoms, 72 k-points, 576-point k-mesh for the density of states): 2.3 min on 16 vCPUs (AMD EPYC).", "Together these used 9.2 vCPU-hours."]}}